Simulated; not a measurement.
{"formula": "CaIn2SnO6", "space_group": "R3", "property": "phonon spectrum", "method": {"name": "harmonic phonons by finite displacements in r²SCAN", "program": "The DFT code for the forces and phonopy 4.13 for the interpolation, with our own scripts for the force constants and sums", "known_error": "In our tests of r²SCAN on insulators without moments, the highest optical frequency at Γ, without any longitudinal shift, was typically 1.3% from the measured one (91 crystals) and the entropy at 298 K 1.2% (62), with nine in ten within about 6 and 4%, but one soft polar mode was 30% too low."}, "notes": ["The force constants are from frozen waves at 4 distinct wavevectors, on a superlattice that is at least 11 Å across.", "The LO–TO splitting is from Born charges and ε∞ found by perturbation theory with r²SCAN.", "The optical frequencies at Γ are without the shift of the longitudinal modes.", "The sums over the modes are given whether or not the crystal survives to each temperature, and leave out anharmonicity and thermal expansion.", "An instability between the calculated wavevectors could be missed, as could a weak one to a uniform strain.", "The Debye temperature is that of a Debye spectrum with the same mean frequency, and can lie far from the usual one, which rests on the sound waves.", "The dispersion's lines are in the reciprocal axes of the conventional cell, and run from Γ up to the wave that doubles the primitive cell. A point with * is interpolated, which is least sure for the lowest branches, and can make a real mode imaginary. At ζ = 0 the longitudinal modes have their shift for that direction.", "Wavevectors q are in the reciprocal axes of the conventional cell.", "The values leave out spin–orbit coupling.", "The remaining notes are on the crystal's structure and ground state.", "The gap of an oxide of Zn, Cd, In or tetravalent Sn in r²SCAN is often half the real one."], "structure": {"cell": {"a": 5.53, "c": 14.744}, "sites": [["Ca", "3a", 0, 0, 0], ["In", "3a", 0, 0, 0.2156], ["In", "3a", 0, 0, 0.7206], ["Sn", "3a", 0, 0, 0.5128], ["O", "9b", 0.0118, 0.3579, 0.7827], ["O", "9b", 0.0635, 0.6897, 0.2755]], "relaxed_in": "r²SCAN", "starting_structure": "a calculated one from the Alexandria database"}, "values": {"has_imaginary_modes": false, "highest_frequency_cm-1": 639, "optical_frequencies_at_gamma_cm-1": [135, 171, 171, 192, 208, 208, 236, 247, 247, 268, 268, 308, 309, 309, 359, 390, 390, 442, 445, 445, 488, 496, 496, 582, 582, 609, 617], "highest_longitudinal_frequency_at_gamma_cm-1": 633, "frequencies_at_zone_boundary_cm-1": {"q = (1/2, 0, 1/2)": [85, 97, 104, 115, 131, 141, 196, 205, 219, 230, 238, 253, 255, 286, 295, 324, 344, 367, 402, 406, 431, 459, 474, 481, 518, 556, 581, 598, 614, 638], "q = (0, 1/2, 1)": [91, 105, 115, 119, 127, 157, 168, 180, 183, 218, 250, 256, 283, 307, 311, 331, 335, 341, 395, 414, 448, 475, 477, 507, 526, 541, 564, 598, 605, 634], "q = (0, 0, 3/2)": [95, 95, 119, 119, 120, 126, 194, 226, 226, 231, 247, 247, 283, 283, 312, 312, 341, 372, 391, 391, 442, 442, 474, 521, 521, 563, 563, 596, 614, 633]}, "dispersion_cm-1": {"(ζ, 0, 0)": {"ζ = 0": [0, 0, 0, 135, 171, 172, 192, 208, 209, 236, 247, 248, 268, 272, 308, 309, 334, 359, 390, 402, 443, 445, 488, 491, 496, 574, 582, 609, 617, 633], "ζ = 3/4*": [78, 88, 113, 124, 134, 147, 181, 196, 215, 235, 247, 253, 275, 290, 302, 321, 342, 360, 398, 405, 443, 456, 478, 501, 520, 546, 577, 598, 612, 634], "ζ = 3/2": [91, 105, 115, 119, 127, 157, 168, 180, 183, 218, 250, 256, 283, 307, 311, 331, 335, 341, 395, 414, 448, 475, 477, 507, 526, 541, 564, 598, 605, 634]}, "(ζ, ζ, 0)": {"ζ = 0": [0, 0, 0, 135, 171, 172, 192, 208, 209, 236, 247, 248, 268, 272, 308, 309, 334, 359, 390, 402, 443, 445, 488, 491, 496, 574, 582, 609, 617, 633], "ζ = 1/3*": [96, 103, 109, 113, 126, 135, 169, 187, 216, 238, 244, 252, 275, 285, 302, 328, 338, 363, 400, 408, 446, 465, 477, 487, 513, 555, 577, 598, 606, 637], "ζ = 1/2": [91, 105, 115, 119, 127, 157, 168, 180, 183, 218, 250, 256, 283, 307, 311, 331, 335, 341, 395, 414, 448, 475, 477, 507, 526, 541, 564, 598, 605, 634]}, "(0, 0, ζ)": {"ζ = 0": [0, 0, 0, 136, 171, 171, 195, 208, 208, 247, 247, 268, 268, 271, 309, 309, 354, 361, 390, 390, 445, 445, 463, 496, 496, 582, 582, 600, 615, 630], "ζ = 3/4*": [56, 59, 93, 131, 146, 152, 184, 215, 216, 247, 250, 255, 274, 281, 297, 321, 347, 368, 389, 393, 439, 451, 469, 505, 506, 572, 577, 598, 615, 632], "ζ = 3/2": [95, 95, 119, 119, 120, 126, 194, 226, 226, 231, 247, 247, 283, 283, 312, 312, 341, 372, 391, 391, 442, 442, 474, 521, 521, 563, 563, 596, 614, 633]}}, "density_of_states": {"bin_width_cm-1": 40, "percent_of_modes": [0, 2, 9, 8, 6, 7, 9, 8, 8, 4, 5, 8, 7, 3, 7, 7]}, "mean_frequency_cm-1": 335, "mean_frequency_by_element_cm-1": {"Ca": 241, "In": 170, "Sn": 209, "O": 426}, "debye_temperature_of_the_mean_frequency_K": 642, "widest_gap_cm-1": 17, "branch_groups": [{"branches": 18, "range_cm-1": [0, 372], "kinetic_energy_percent": {"O": 37, "In": 32, "Ca": 16, "Sn": 15}}, {"branches": 2, "range_cm-1": [389, 417], "kinetic_energy_percent": {"O": 94}}, {"branches": 5, "range_cm-1": [431, 530], "kinetic_energy_percent": {"O": 94}}, {"branches": 2, "range_cm-1": [539, 584], "kinetic_energy_percent": {"O": 95}}, {"branches": 2, "range_cm-1": [593, 617], "kinetic_energy_percent": {"O": 96}}, {"branches": 1, "range_cm-1": [630, 639], "kinetic_energy_percent": {"O": 94}}], "zero_point_energy_meV_per_atom": 62.3, "vibrational_free_energy_meV_per_atom": {"50 K": 62, "100 K": 61, "200 K": 52, "298 K": 35, "600 K": -53, "1000 K": -226}, "vibrational_entropy_J_per_K_mol_atoms": {"50 K": 1.1, "100 K": 4.6, "200 K": 12.8, "298 K": 19.9, "600 K": 35.2, "1000 K": 47.4}, "isochoric_heat_capacity_J_per_K_mol_atoms": {"50 K": 2.7, "100 K": 7.9, "200 K": 15.7, "298 K": 19.7, "600 K": 23.4, "1000 K": 24.4}, "isochoric_specific_heat_at_298_K_J_per_g_K": 0.406, "mean_on_site_force_constant_N_per_m": {"Ca": 157, "In": 254, "Sn": 402, "O": 189}, "rms_displacement_along_one_axis_at_298_K_Å": {"Ca": 0.077, "In": 0.066, "Sn": 0.06, "O": 0.078}, "rms_displacement_along_one_axis_at_0_K_Å": {"Ca": 0.045, "In": 0.033, "Sn": 0.03, "O": 0.054}, "rms_displacement_by_axis_at_298_K_Å": {"Ca": {"c": 0.081, "perpendicular to c": 0.074}, "In": {"c": 0.07, "perpendicular to c": 0.064}, "Sn": {"c": 0.063, "perpendicular to c": 0.059}, "O": {"c": 0.082, "perpendicular to c": 0.076}}}, "ground_state": {"method": "r²SCAN", "program": "dft", "energy_above_hull_meV_per_atom": 35, "magnetic_order": "none"}, "notes_on_the_results": {"notes": ["The zone's boundary is listed only where a wave doubles the cell. The softest mode there has 47% of its kinetic energy on In, 26% on Sn and 20% on O. O moves furthest."]}, "run_times": {"this_property": ["r²SCAN single point, 21 runs (10 atoms, 6×6×6 k-mesh): 17 to 26 s each on 4 vCPUs (AMD EPYC), summing to 8.1 min.", "r²SCAN single point, 72 runs (20 atoms, 108 k-points): 11 to 22 s each on 16 vCPUs, summing to 18 min.", "r²SCAN DFPT permittivity and Born charges with their ground state (10 atoms, 5×5×5 k-mesh, further k-points of its own for the field's response): 21 s on 16 vCPUs (AMD EPYC).", "phonopy, phonon spectrum and thermal properties from given force constants (10 atoms): 5 s on 4 vCPUs (AMD EPYC).", "phonopy, phonon density of states from given force constants (10 atoms): 3 s on 4 vCPUs (AMD EPYC).", "phonopy, phonon dispersion from given force constants (10 atoms): 1 s on 4 vCPUs (AMD EPYC).", "Together these used 5.4 vCPU-hours."]}}